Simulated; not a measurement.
{"step": "CHCHO* → HCO* + CH*", "face": "Ru(10-11)", "about": "Part of a network of reactions for the thermal atomic layer deposition of Ru on itself. The slab was cut from the crystal at rev-vdW-DF2's lattice (a = 2.711, c = 4.276 Å), and is 6.5 Å thick, with its lowest 50% of atoms held. In rev-vdW-DF2 its surface energy is 10% above that of the lowest face that was tried, (0001). In rev-vdW-DF2's tests of this slab with Cl, CO and an adatom, a finer k-mesh than the energies' moved an energy of adsorption by up to 0.02 eV (1.0%), a wider cell (where the site was the same) by 0.008 eV (0.4%), and more held layers by 0.09 eV (4.8%), where the percentages are of those energies' mean size.", "method": "Plane-wave PAW DFT in our DFT code. rev-vdW-DF2 made the structures and vibrations, from starts that learned potentials proposed, and r²SCAN+rVV10, optB88-vdW and RPBE are single points on those structures. optB88-vdW is close kin to rev-vdW-DF2, so their agreement shows little, and RPBE has no dispersion, so it binds large fragments too weakly. A star marks what is adsorbed. Each fragment is alone in its cell on a clean face, where a film that grows is crowded and rough. Energies are electronic, with no zero-point energy unless they say so. The slab is Ru56, with its lowest 28 atoms held, in a cell of 0.93 nm² by 22.5 Å, with a dipole correction. Its k-mesh is 2×2 shifted for structures and 3×3 for energies, which are extrapolated from a Gaussian smearing of 0.2 eV. Each energy had a search for lower electronic states. rev-vdW-DF2's also tested for a magnet, and the other methods have spin only where it found one. Wavenumbers are with the slab held still, so by the reduced mass the stretch of a bond to one of its atoms is too low, by up to about half where that atom is much the lighter. Reactants and products are each at their lowest found, and apart, from runs that aren't among those timed here. Atoms count as bonded within 1.22 times the sum of their covalent radii plus 0.1 Å, and hollows of different stacking aren't told apart.", "search": "The learned potential PET-MAD began 18 scans and 40 guesses with the bonds half made, and refined the lowest, which it also tried at 24 other places. Another learned potential climbed from 32 copies of the lowest tops. DFT tried 3 of the lowest paths, and a lower one may exist. Moves between sites and conformers are taken to be faster than the step. One calculator jumped between all these structures, which is the likely cause of any warning on its trajectory's energy.", "known_errors": ["Against 15 barriers of small molecules on Ru, Rh, Ir and NiAl, derived from measurements (three are those of functionals that match molecular beams, one of them RPBE), the mean absolute error was 0.41 eV (46% of the mean size) in rev-vdW-DF2, 0.50 (55%) in r²SCAN+rVV10, 0.35 (39%) in optB88-vdW and 0.16 (18%) in RPBE. On average rev-vdW-DF2 put the 7 from the gas 0.56 eV (77%) too low, the 5 splittings on the surface 0.29 eV (31%) too low and the 3 recombinations 0.28 eV (22%) too high. In rev-vdW-DF2, 29 differences between them of over 0.2 eV (0.87 on average) were 58% off, and 86% had the right sign. So rev-vdW-DF2 missed our pass mark (0.2 eV and 25%, with differences under 50% off and 85% right in sign). RPBE met it. Trends between faces are barely tested. No measured case had a halogen, a precursor or a large ligand, or was on Mo or a silicide.", "A random 162 steps were searched again on PET-MAD alone, about three times as hard and from another seed. In rev-vdW-DF2 its top was over 0.1 eV lower (about 14% of a typical barrier) in 24, and that much higher in 11. Only 10 of the lower ones were converged saddles that lead to the products, and those were at most 0.5 eV lower.", "As a test of the program alone, VASP made r²SCAN+rVV10 single points on the same structures for 1099 steps of smaller fragments without spin. Its barriers differed from our DFT code's by a mean 0.004 eV (0.6% of their mean size), and by at most 0.03."], "outcome": "The top is a saddle that was converged on DFT's forces, with a negative curvature along its mode. DFT relaxations from its two sides gave the structures before and after it. Those could stop at 0.05 eV/Å, so either may be a shelf and no true minimum.", "top_above_the_reactants_eV": {"rev-vdW-DF2": 0.65, "r²SCAN+rVV10": 0.72, "optB88-vdW": 0.76, "RPBE": 0.63, "range": "0.13 eV, 19% of their mean size (0.11 eV without RPBE)"}, "reaction_energy_eV": {"rev-vdW-DF2": -0.9, "r²SCAN+rVV10": -0.97, "optB88-vdW": -0.78, "RPBE": -0.81, "range": "0.19 eV, 22% of their mean size (0.19 eV without RPBE)", "signs": "agree"}, "rates": {"about": "By transition-state theory, at kT/h over the highest in free energy of the top and the two sides, with no tunnelling, diffusion or count of equivalent paths. Where two fragments meet, a constant is per site, and is to be multiplied by both coverages. The adsorbate's atoms vibrate harmonically on a rigid slab, with imaginary modes and those under 50 cm⁻¹ raised to that, which understates the entropy of what is loosely bound.", "°C": [200, 300, 400], "forward": {"rev-vdW-DF2_zero_point_change_to_the_top_eV": -0.11, "rev-vdW-DF2_prefactor_over_the_top_at_300_°C_per_s": "1.3e+13", "log10_rate_constant_per_s": {"rev-vdW-DF2": [7.3, 8.4, 9.2], "r²SCAN+rVV10": [6.6, 7.8, 8.7], "optB88-vdW": [6.2, 7.5, 8.4], "RPBE": [7.5, 8.6, 9.3], "range": [1.3, 1.1, 0.9], "range_without_RPBE": [1.1, 0.9, 0.8]}}, "backward": {"rev-vdW-DF2_zero_point_change_to_the_top_eV": -0.01, "rev-vdW-DF2_prefactor_over_the_top_at_300_°C_per_s": "1.6e+13", "log10_rate_constant_per_s": {"rev-vdW-DF2": [-3.3, -0.3, 1.7], "r²SCAN+rVV10": [-4.8, -1.6, 0.6], "optB88-vdW": [-3.1, -0.2, 1.8], "RPBE": [-2.1, 0.6, 2.5], "range": [2.7, 2.2, 1.9], "range_without_RPBE": [1.7, 1.4, 1.2]}}}, "in_rev-vdW-DF2": {"apart": {"CHCHO*": "C to 2 Ru; C to 1 Ru; O to 2 Ru", "CH*": "C to 4 Ru", "HCO*": "C to 2 Ru; O to 2 Ru"}, "along_the_path": {"before": {"eV_against_the_top_on_the_structures_mesh": -0.26, "parting_C1–C3_Å": 1.44, "bonded": "C to 2 Ru; C to 1 Ru; O to 1 Ru"}, "top": {"eV_against_the_top_on_the_structures_mesh": 0.0, "parting_C1–C3_Å": 1.71, "bonded": "C to 4 Ru; C to 1 Ru; O to 1 Ru"}, "after": {"eV_against_the_top_on_the_structures_mesh": -1.25, "parting_C1–C3_Å": 3.03, "bonded": "C to 4 Ru; C to 2 Ru; O to 2 Ru"}}, "at_the_top": {"bonds_to_the_slab_Å": {"C1–Ru(s)": [2.12, 2.14, 2.32, 2.33], "C3–Ru(s)": [2.06], "O5–Ru(s)": [2.04]}, "own_bonds_Å": {"C1–H2": 1.11, "C1–C3": 1.71, "C3–H4": 1.1, "C3–O5": 1.31}, "bader_charge_e": -0.89, "bader_charges_e": {"C1": -0.6, "H2": 0.1, "C3": 0.57, "H4": 0.07, "O5": -1.02}, "work_function_eV": {"clean": 5.2, "with_it": 4.97}, "d_band_centre_of_the_bonded_atoms_when_clean_eV": -1.38, "largest_move_of_a_slab_atom_Å": 0.11, "wavenumbers_cm-1": "474i 132 217 320 376 386 458 530 610 791 893 1162 1231 2853 2958", "structure_Å": "C1 0.00 0.00 1.01; H2 -0.50 -0.22 1.98; C3 1.29 0.86 1.73; H4 0.92 1.47 2.57; O5 2.43 0.25 1.94; Ru(s) 1.00 -1.40 -0.26; Ru(s) 1.04 1.36 -0.25; Ru(s) -1.61 -1.37 0.03; Ru(s) -1.63 1.33 0.03; Ru(s) 3.29 -0.03 0.10"}}, "run_times": ["a search for a fragment's poses with the learned potential PET-MAD (61 atoms): 273 s on 16 vCPUs (AMD EPYC).", "a search for a step's saddles with the learned potential PET-MAD (61 atoms): 515 s on 16 vCPUs (AMD EPYC).", "rev-vdW-DF2 search for a saddle and its ends in our DFT code, with the learned potential PET-MAD choosing the steps (61 atoms): 507 s on 16 vCPUs (AMD EPYC).", "rev-vdW-DF2 relaxation of a slab in our DFT code (56 atoms): 27 s on 16 vCPUs (AMD EPYC).", "rev-vdW-DF2 single point on a slab in our DFT code, with a search for lower electronic states, 3 runs (56 to 61 atoms): 19 to 220 s each on 16 vCPUs (AMD EPYC).", "r²SCAN+rVV10 single point on a slab in our DFT code, with a search for lower electronic states, 2 runs (56 to 61 atoms): 131 to 134 s each on 16 vCPUs (AMD EPYC).", "optB88-vdW single point on a slab in our DFT code, with a search for lower electronic states, 2 runs (56 to 61 atoms): 45 to 207 s each on 16 vCPUs (AMD EPYC, Intel Xeon).", "RPBE single point on a slab in our DFT code, with a search for lower electronic states, 2 runs (56 to 61 atoms): 48 to 65 s each on 16 vCPUs (AMD EPYC, Intel Xeon).", "searches for saddles and their ends with a learned potential, and not DFT (61 atoms): 13 s on one shared H100.", "rev-vdW-DF2 force constants of an adsorbate by finite differences in our DFT code (61 atoms): 438 s on 16 vCPUs (Intel Xeon)."]}